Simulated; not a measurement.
{"formula": "CaAu10Al2", "space_group": "Fmmm", "property": "Bader charges", "method": {"name": "r²SCAN, with Bader's analysis of the density", "program": "our DFT code", "known_error": "In our tests on over 100 crystals, our DFT code's and VASP's mean charges of an element differed by 0.01 e in the median, and by about 0.3 e at most, in perchlorates, where our DFT code's match a calculation with all the electrons."}, "notes": ["Sites are numbered by element in the order of the structure's list, and are given only where an element's atoms differ by 0.05 e or more.", "A Bader charge is not an oxidation state: in a salt it's usually smaller, and in an alloy it also counts how the atoms share the space.", "Our own script averages the atoms' charges, and gives any maximum of the density on a bond between two like atoms of a non-metal or metalloid to those atoms.", "Electrons between the atoms, as in an electride, count as an atom's unless the density has a maximum there.", "The values leave out spin–orbit coupling."], "values": {"mean_charges_e": {"Ca": 1.52, "Au": -0.57, "Al": 2.08}, "charges_of_unlike_sites_e": {"Au1": -0.21, "Au2": -0.62, "Au3": -0.69}, "mean_basin_volumes_Å3": {"Ca": 13.8, "Au": 21.9, "Al": 5.5}}, "structure": {"cell": {"a": 5.581, "b": 12.331, "c": 14.196}, "sites": [["Ca", "4a", 0, 0, 0], ["Au", "8e", 0.25, 0.25, 0], ["Au", "16m", 0, 0.1147, 0.3735], ["Au", "16m", 0, 0.154, 0.1644], ["Al", "8d", 0.25, 0, 0.25]], "relaxed_in": "r²SCAN", "starting_structure": "a calculated one from the Alexandria database"}, "ground_state": {"method": "r²SCAN", "program": "our DFT code", "energy_above_hull_meV_per_atom": 11, "magnetic_order": "none"}, "run_times": {"this_property": ["Our DFT code, r²SCAN single point with Bader charges (13 atoms, 384 k-points): 21 s on 16 vCPUs (AMD EPYC)."]}}